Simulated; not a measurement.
{"step": "Ru(cymene)(chd)* + O* → Ru(cymene)* + cyclo[CH(O)CH2CH2CHCHCH]*", "covered_by": "O*, 12 in the cell, or 7.5 a nm²", "abbreviations": {"cymene": "p-cymene, C10H14", "chd": "1,3-cyclohexadiene, C6H8"}, "face": "Ru(0001)", "about": "Part of a network of reactions for the thermal atomic layer deposition of Ru on itself. The slab was cut from the crystal at rev-vdW-DF2's lattice (a = 2.711, c = 4.276 Å), and is 6.4 Å thick, with its lowest 50% of atoms held. In rev-vdW-DF2's tests of this slab with Cl, CO and an adatom, a finer k-mesh than the energies' moved an energy of adsorption by up to 0.01 eV (0.5%), a wider cell (where the site was the same) by 0.01 eV (0.6%), and more held layers by 0.07 eV (3.3%), where the percentages are of those energies' mean size.", "method": "Plane-wave PAW DFT in our DFT code. rev-vdW-DF2 made the structures and vibrations, from starts that learned potentials proposed, and r²SCAN+rVV10, optB88-vdW and RPBE are single points on those structures. optB88-vdW is close kin to rev-vdW-DF2, so their agreement shows little. RPBE has no dispersion, so it binds large fragments too weakly, to the slab and to each other. A star marks what is adsorbed. Energies are electronic, with no zero-point energy unless they say so. PET-MAD ran with D3 dispersion. The slab is Ru100, with its lowest 50 atoms held, in a cell of 1.59 nm² by 30 Å, with a dipole correction. Its k-mesh is 2×2 shifted for structures and 3×3 shifted for energies, which are extrapolated from a Gaussian smearing of 0.2 eV. Each energy had a search for lower electronic states. rev-vdW-DF2's also tested for a magnet, and the other methods have spin only where it found one. In a bond or a structure the slab's atoms are marked (s) and the layer's (l), and z is from the slab's highest atom under the layer alone. Atoms count as bonded within 1.22 times the sum of their covalent radii plus 0.1 Å, and hollows of different stacking aren't told apart. Wavenumbers are with the slab held still, so by the reduced mass the stretch of a bond to one of its atoms is too low, by up to about half where that atom is much the lighter. The layer is held still too, so the stretch of a heavy atom's bond to one of its light atoms can be several times too low. The layer's copies are spectators, and whatever the equation names is added to them. Every structure has that same count, which stay whole on the slab but are arranged anew, and its energy is taken against the layer alone, as its own search arranged it, which needn't be the lowest way. What is added can squeeze the spectators into the rest of a small cell, which can cost more than on a wide face at this coverage. Only a metal atom that is added, bare or in a complex, may bond to spectators, and not if one of its ligands is their like. Any other bond to one counts as another species, and so as another step. Whether such a layer would form, or last at a process's temperature, isn't tested here. Each reactant and product is at its lowest found, in a cell of its own with the whole layer. But Ru(cymene)(chd)* was sought by landing the free molecule, so a lower form may lie behind a barrier. A path may pass through such a form, and the values still count from the given one.", "the_layer_alone_in_rev-vdW-DF2": {"copies_by_their_bonds": {"O to 3 Ru": 12}}, "search": "The learned potential PET-MAD began 64 scans, tried tops in 64 further arrangements of the spectators, and refined the lowest. DFT tried 4 of its lowest paths, and a lower one may exist. Moves between sites, of the spectators too, are taken to be faster than the step.", "known_errors": ["Against 15 barriers of small molecules on Ru, Rh, Ir and NiAl, derived from measurements (three are those of functionals that match molecular beams, one of them RPBE), the mean absolute error was 0.41 eV (46% of the mean size) in rev-vdW-DF2, 0.50 (55%) in r²SCAN+rVV10, 0.35 (39%) in optB88-vdW and 0.16 (18%) in RPBE. On average rev-vdW-DF2 put the 7 from the gas 0.56 eV (77%) too low, the 5 splittings on the surface 0.29 eV (31%) too low and the 3 recombinations 0.28 eV (22%) too high. In rev-vdW-DF2, 29 differences between them of over 0.2 eV (0.87 on average) were 58% off, and 86% had the right sign. So rev-vdW-DF2 missed our pass mark (0.2 eV and 25%, with differences under 50% off and 85% right in sign). RPBE met it. Trends between faces are barely tested. No measured case had a halogen, a precursor or a large ligand, or was on Mo or a silicide.", "In all 26 whole reactions that were checked against tabulated enthalpies (of metal halides, carbonyls and RuO₄), all four methods put the way from the gaseous precursor to the film too far uphill, by a mean 1.6 to 1.9 eV a molecule (47% to 57% of the mean size). Their spread doesn't show this error, and how it's shared among the steps is unknown.", "That check is of clean faces. Among spectators only two values were checked, water's binding among O on Ru and CO's barrier to burning among O on Rh (with 0.44 of a layer, against the measured 0.5), and the mean absolute error was 0.18 eV (20% of the mean size) in rev-vdW-DF2, 0.33 (37%) in r²SCAN+rVV10, 0.18 (21%) in optB88-vdW and 0.27 (30%) in RPBE. These are too few for a pass.", "A lower arrangement may exist. A fragment that is no step's reactant has seldom had such a start.", "Of 161 random states and tops on covered faces, a search twice as long from another seed found one lower by over 0.1 eV for 29 (18%), by 1.12 eV at most, and only a higher one for 25. It found one for 1 of the 2 that had none.", "In 14 random cases with no spin in the narrower cells, VASP's r²SCAN+rVV10 gave the saddles' heights over their two ends within 0.008 eV of this program's on average (1.0% of their mean size), and 0.04 eV at worst."], "outcome": "On the lowest proposed path DFT couldn't converge this step's saddle, so the barrier is only an estimate, which may be too high or too low. The top is no stationary point: DFT relaxed it with its reacting coordinates held where PET-MAD's path was highest, and with springs on any other bond within the adsorbate that was about to part. Its distances from the slab were held too, as a first relaxation slid away from that point or was otherwise unsound. ", "in_rev-vdW-DF2": {"apart": {"Ru(cymene)(chd)*": "it lies clear of the slab", "O*": "O to 3 Ru"}, "at_the_top": {"bonds_to_the_slab_Å": {"O40–Ru(s)": [2.03, 2.04, 2.06]}, "own_bonds_Å": {"Ru1–C6": 2.37, "C2–C6": 1.5, "Ru1–C7": 2.32, "C6–C7": 1.41, "Ru1–C9": 2.17, "C7–C9": 1.42, "Ru1–C11": 2.22, "C9–C11": 1.44, "C11–C12": 1.51, "C12–C14": 1.53, "C12–C18": 1.53, "Ru1–C22": 2.18, "C11–C22": 1.43, "Ru1–C24": 2.19, "C6–C24": 1.43, "C22–C24": 1.43, "Ru1–C26": 2.11, "Ru1–C28": 2.44, "C26–C28": 1.44, "C28–C30": 1.37, "C30–C32": 1.49, "C32–C35": 1.54, "Ru1–C38": 2.26, "C26–C38": 1.4, "C35–C38": 1.51}, "bader_charge_e": -0.06, "bader_charges_e": {"Ru1": 0.65, "C2": 0.02, "C6": -0.02, "C7": -0.07, "C9": -0.11, "C11": -0.06, "C12": 0.09, "C14": 0.03, "C18": 0.02, "C22": -0.07, "C24": -0.09, "C26": -0.17, "C28": -0.09, "C30": -0.03, "C32": 0.04, "C35": 0.06, "C38": -0.1, "O40": -0.82}, "work_function_eV": {"the_layer_alone": 6.06, "with_it": 3.91}, "moment_of_the_cell_μB": 0.4, "to_the_nearest_spectators_Å": ["H29–O(l) 2.07", "H4–O(l) 2.25", "H27–O(l) 2.56"]}}, "notes": ["Ru(cymene)(chd)* is bound differently on the clean face (C to 1 Ru (×3); H to 1 Ru), so the two faces' values are of unlike states.", "Some of the clean face's values are from a cell of another width.", "The clean face's top is no saddle."], "doubts": ["Some of these results are doubtful; see the notes after them."], "notes_on_the_results": {"doubts": ["Ru(cymene)(chd)* has no bond to the surface, but a Bader charge of +0.57 e in rev-vdW-DF2. The energy of such a transfer of charge depends on the cell's area, and these functionals tend to overstate it."]}, "run_times": ["a search for a fragment's layers with the learned potential PET-MAD (137 atoms): 3,325 s on 16 vCPUs (AMD EPYC).", "anneals by molecular dynamics, and relaxations with a learned potential, and not DFT (112 atoms): 113 s on one shared H100.", "relaxations with a learned potential, and not DFT (112 atoms): 1 s on one shared H100.", "rev-vdW-DF2 relaxation of a slab in our DFT code, 4 runs (112 atoms): 83 to 99 s each on 16 vCPUs (AMD EPYC).", "rev-vdW-DF2 single point on a slab in our DFT code, with a search for lower electronic states, 3 runs (112 atoms): 63 to 832 s each on 16 vCPUs (AMD EPYC).", "a search for a fragment's poses with the learned potential PET-MAD (139 atoms): 688 s on 16 vCPUs (AMD EPYC).", "a search for a step's saddles with the learned potential PET-MAD, 2 runs (140 to 152 atoms): 8,230 to 9,520 s each on 16 vCPUs (AMD EPYC).", "a search for a fragment's poses among spectators with the learned potential PET-MAD (151 atoms): 557 s on 16 vCPUs (AMD EPYC).", "rev-vdW-DF2 search for a saddle and its ends in our DFT code, with the learned potential PET-MAD choosing the steps (152 atoms): 38,582 s on 16 vCPUs (AMD EPYC).", "r²SCAN+rVV10 single point on a slab in our DFT code, with a search for lower electronic states (112 atoms): 356 s on 16 vCPUs (AMD EPYC).", "optB88-vdW single point on a slab in our DFT code, with a search for lower electronic states (112 atoms): 100 s on 16 vCPUs (AMD EPYC).", "RPBE single point on a slab in our DFT code, with a search for lower electronic states (112 atoms): 85 s on 16 vCPUs (AMD EPYC).", "rev-vdW-DF2 relaxation of a held top in our DFT code, with the learned potential PET-MAD choosing the steps (152 atoms): 714 s on 16 vCPUs (AMD EPYC).", "rev-vdW-DF2 single point on a slab in our DFT code, with a search for lower electronic states (152 atoms): 706 s on 32 vCPUs (AMD EPYC).", "r²SCAN+rVV10 single point on a slab in our DFT code, with a search for lower electronic states (152 atoms): 650 s on 32 vCPUs (AMD EPYC).", "optB88-vdW single point on a slab in our DFT code, with a search for lower electronic states (152 atoms): 1,113 s on 32 vCPUs (Intel Xeon).", "RPBE single point on a slab in our DFT code, with a search for lower electronic states (152 atoms): 786 s on 32 vCPUs (AMD EPYC).", "rev-vdW-DF2 force constants of an adsorbate by finite differences in our DFT code, 7 runs (152 atoms): 3,009 to 8,629 s each on 16 vCPUs (AMD EPYC, Intel Xeon)."]}